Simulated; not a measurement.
{"formula": "Cs3AlF6", "space_group": "R-3", "property": "elastic stiffness", "method": {"name": "r²SCAN, from the stresses under small strains with the atoms relaxed, at 0 K", "program": "dft", "known_error": "In our tests of r²SCAN on semiconductors and insulators without moments, the bulk modulus was typically 6% from the measured one (167 crystals), and the shear modulus 4%, mostly too high (57)."}, "notes": ["The remaining notes are on the crystal's structure and ground state.", "The gap of a halide in r²SCAN is typically 25 to 35% too narrow, by our tests."], "caution": "Some of these results are doubtful; see the notes after them.", "values": {"bulk_modulus_GPa": null, "shear_modulus_GPa": null, "young_modulus_GPa": null, "poisson_ratio": null, "elastically_stable": null, "elastic_constants_GPa": null, "density_g_per_cm3": 4.51}, "structure": {"cell": {"a": 6.594, "c": 15.84}, "sites": [["Cs", "3a", 0, 0, 0], ["Cs", "6c", 0, 0, 0.2517], ["Al", "3b", 0, 0, 0.5], ["F", "18f", 0.0758, 0.504, 0.233]], "relaxed_in": "r²SCAN", "starting_structure": "a calculated one from the Open Quantum Materials Database"}, "ground_state": {"method": "r²SCAN", "program": "dft", "energy_above_hull_meV_per_atom": 8, "magnetic_order": "none"}, "notes_on_the_results": {"notes": ["A strain of about 1% moves atoms by up to 0.19 Å, too far for the stresses to be taken as linear in it, so there are no reliable elastic constants. The crystal is very soft along that motion, or unstable. Atoms of the site F move furthest, one of them roughly along [011], under the strain ε₃ = +1%, ε₄ = +1.5% (x along a and y in the plane of a and b).", "A linear fit to the stresses all the same gives, in GPa, C₁₁ = 40.9, C₁₂ = 35.9, C₁₃ = 36.3, C₃₃ = 41.2, C₄₄ = 10.1, C₁₄ = −2.6, C₁₅ = 1.9 (atoms relaxed under strains of about 1%, x along a and y in the plane of a and b). Hill's mean of those gives a bulk modulus of 37.8 GPa and a shear modulus of 3.9 GPa. These numbers may be far off, and don't count as results.", "The remaining notes are on the crystal's structure and ground state.", "The crystal lies 8 meV per atom above another structure of this formula, one built by analogy with a form of K₃AlF₆, in space group I4/m."]}, "run_times": {"this_property": ["r²SCAN relaxation in a fixed cell for the elastic constants, 4 runs (10 atoms, 98 k-points): from 14 s to 52 s (both of those: 5 steps) on 16 vCPUs (Intel Xeon), summing to 1.8 min."]}}